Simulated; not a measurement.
{"stack_from_the_bottom_up": "Ti-terminated TiN(111) | RuAl(110)", "subject": "The electrical resistance and the adhesion of a clean, sharp join of two conductors, as at the floor of a via in a chip's wiring.", "series": ["Sharp joins of RuAl and TiN (what changes is their faces or their orientation, and with those the strains of the match)", "Sharp joins with Ti-terminated TiN(111) (what changes is the other conductor, and with it the match of the lattices)", "Sharp joins with RuAl(110) (what changes is the other conductor, and with it the match of the lattices)"], "method": {"structure": "Plane-wave PAW r²SCAN in our DFT code, at 0 K, with a smooth cutoff centred on 510 eV and no spin–orbit coupling. The slab has 150 atoms and 77 Å², with vacuum beyond it and a dipole correction. Its crystals share one plane lattice, at which each bulk was relaxed along the normal. Each lead's outer planes keep that bulk's spacing, and the upper ones move as one block. The rest was relaxed with 10 k-points in the plane and 0.2 eV of Gaussian smearing, with spin. The candidate forms were ranked without spin, and only the lowest few were tried with it.", "search": "The learned potentials PET-MAD-XS and PET-MAD proposed forms, in 360 relaxations and short anneals. Those varied each crystal's translation and twin, and the number of each lead's atoms at its face (by whole formula units), which come from or go to its bulk. 2 of 2 independent searches ended within 0.01 J/m² of PET-MAD's lowest. r²SCAN relaxed 3 forms, and the lowest that kept both leads' crystals whole is given. The faces, their terminations and orientation, and the repeat were chosen, and not searched. The interfaces were kept sharp, so mixing and reaction weren't tried.", "resistance": "Landauer transmission at zero bias between two semi-infinite perfect crystals, from plane-wave PAW DFT in our DFT code, in r²SCAN, PBEsol and LAK (the meta-GGA of Lebeda, Aschebrock and Kümmel), all on one structure. The junction's potential comes from a slab of 290 atoms, with about 15 Å or more of each crystal, k-points that span 38 Å or more, a Gaussian smearing of 0.1 eV and no search for lower electronic states. Each crystal's potential comes from a bulk run of its own. The plane waves fade out smoothly around 510 eV in r²SCAN, 480 eV in PBEsol and 570 eV in LAK. The conductance per area, G, is averaged over the electrons' energies at 300 K, with the atoms at rest, and is summed over 74 inequivalent k-points in r²SCAN, on a fixed mesh of 18×8. With G₁ and G₂ the perfect crystals' ballistic conductances, the specific resistance is 1/G − (1/G₁ + 1/G₂)/2, a formula that takes the arriving electrons' directions to be randomised. 1 fΩ m² is 10⁻¹⁵ Ω m².", "adhesion": "The work of adhesion parts two materials. A bare lead is left with a perfect, pure face, for which any atoms come from or go to its bulk. Each half keeps the stack's plane lattice, and was shaken and relaxed by r²SCAN, with no search for reconstructions. The energies are single points with 22 k-points and 0.15 eV of smearing, extrapolated to none, each with a search for lower electronic states, which tries other magnetic orders in r²SCAN only. PBEsol and RPBE use r²SCAN's structures, scaled evenly to their own mean volume of the two leads."}, "checks_and_errors": {"resistance": "This method missed its lab check. On sharp joins of 27 pairs of elemental metals, the main method differed from the resistances measured in cold, mostly sputtered multilayers by a factor of 1.8 on average, with 16 too high, and several off by over threefold. A magnet counted by a quarter of the sum of its two spins' resistances. Without the 4 pairs that mix most in those samples the mean factor was 1.6. Where two pairs' measurements differ by over 75%, it ordered them rightly 83% of the time. Through a layer of h-BN it was many orders of magnitude under the one measurement, whose transferred sheet may not have been in clean contact. We found no usable measurement for a conducting liner, a residue or a compound's join. As a second code, SIESTA with TBtrans repeated 88 of our smaller junctions in PBEsol, on the same structures and by the same formula. Of those, 53 had a liner or residue, and 81 were drawn at random. It gave no result on 2 more. It hadn't finished 2 more. Our DFT code's whole resistance differed from SIESTA's by a median 1.9%, and by at most 17%.", "adhesion": "Works of adhesion missed our lab check, on 12 similar pairs, nearly all with Cu. Clean cells at 0 K differed from the measurements, most of which were made hot, by 99% of their size on average (10 too high).", "our_tests_of_these_stacks": "In 12 stacks, longer leads with refined k-points moved the resistance by under 4%, but by 9% through graphene. In eight, denser k-points moved the work by under 1%. Relaxing 4 Å more of each lead moved the work by up to 3%, and the resistance by up to 4% in six joins and by 5, 9 and 21% through three crystalline films. In 12 joins drawn at random, a search of twice the effort from another seed found a form over 0.01 J/m² lower once, by 0.02 J/m². Another orientation can change both values far more. ", "limits": "A real join is often rough, mixed or contaminated. A small repeat has no widely spaced misfit dislocations, and fixes the crystals' orientation and strain."}, "layers_in_r²SCAN": {"lower TiN": {"crystal": "rock salt", "surface_cells": 10, "principal_strains_in_the_plane_percent": [-0.2, -1.2], "strain_along_the_normal_percent": 0.4}, "upper RuAl": {"crystal": "CsCl type", "surface_cells": 6, "principal_strains_in_the_plane_percent": [1.2, 0.2], "strain_along_the_normal_percent": -0.5, "least_angle_between_its_closest_rows_of_metal_atoms_and_those_of_the_crystal_below_deg": 19}, "atoms_added_to_the_lower_and_the_upper_lead's_perfect_face": [0, 0]}, "resistance": {"by_method": {"r²SCAN": {"specific_resistance_fOhm_m2": 1.55, "conductance_per_fOhm_m2": 0.436, "perfect_crystal's_ballistic_conductance_per_fOhm_m2": {"lower TiN": 1.32, "upper RuAl": 1.36}, "percent_of_channels_reflected": {"lower TiN": 66.9, "upper RuAl": 68.0}, "percent_that_must_reflect_for_want_of_a_channel_at_the_same_wavevector_of_this_cell": {"lower TiN": 7.0, "upper RuAl": 10.0}, "change_in_the_resistance_on_every_other_k_point_percent": -0.4}, "PBEsol": {"specific_resistance_fOhm_m2": 1.52, "conductance_per_fOhm_m2": 0.4409, "perfect_crystal's_ballistic_conductance_per_fOhm_m2": {"lower TiN": 1.32, "upper RuAl": 1.36}, "percent_of_channels_reflected": {"lower TiN": 66.5, "upper RuAl": 67.7}, "percent_that_must_reflect_for_want_of_a_channel_at_the_same_wavevector_of_this_cell": {"lower TiN": 7.0, "upper RuAl": 11.0}, "change_in_the_resistance_on_every_other_k_point_percent": -0.8}, "LAK": {"specific_resistance_fOhm_m2": 1.57, "conductance_per_fOhm_m2": 0.432, "perfect_crystal's_ballistic_conductance_per_fOhm_m2": {"lower TiN": 1.32, "upper RuAl": 1.36}, "percent_of_channels_reflected": {"lower TiN": 67.2, "upper RuAl": 68.3}, "percent_that_must_reflect_for_want_of_a_channel_at_the_same_wavevector_of_this_cell": {"lower TiN": 7.0, "upper RuAl": 10.0}, "change_in_the_resistance_on_every_other_k_point_percent": -0.3}}, "range_across_methods_as_percent_of_their_mean": 3.0, "what_it_adds_to_a_via_of_10_by_10_nm_in_r²SCAN_ohm": 15.5, "specific_resistance_if_the_join_scattered_every_electron_at_random_from_r²SCAN's_leads_fOhm_m2": 0.747}, "adhesion": {"lower TiN | upper RuAl": {"work_of_adhesion_J_m2": {"r²SCAN": 4.73, "PBEsol": 4.87, "RPBE": 4.08}, "work_functions_of_the_parted_faces_in_r²SCAN_eV": {"lower half": 4.5, "upper half": 4.77}}}, "with_copper_for_comparison": {"Ti-terminated TiN(111) | Cu(111)": {"specific_resistance_fOhm_m2": {"r²SCAN": 1.45, "PBEsol": 1.51, "LAK": 1.43}, "work_of_adhesion_J_m2": {"r²SCAN": 3.71, "PBEsol": 3.91, "RPBE": 3.04}}, "Cu(111) | RuAl(110)": {"specific_resistance_fOhm_m2": {"r²SCAN": 1.05, "PBEsol": 1.0, "LDA": 0.997}, "work_of_adhesion_J_m2": {"r²SCAN": 3.15, "PBEsol": 3.33, "RPBE": 2.43}, "notes": ["r²SCAN's resistance is with spin, and with moments of up to 0.3 μB at or near the join. Without spin the same structure has 1.02 fΩ m² (4% less). PBEsol and LDA lost those moments, which may be an artefact of r²SCAN, so the value without spin is the one to compare across methods."]}}, "bonds_and_charges_in_r²SCAN": {"lower TiN | upper RuAl": {"spacing_of_the_two_first_layers_A": 2.3, "their_ranges_of_heights_A": [0.08, 0.46], "pairs_of_the_two_materials": {"N-Al": {"shortest_A": 3.63}, "N-Ru": {"shortest_A": 3.4}, "Ti-Al": {"shortest_A": 2.62, "within_3.19_A": {"per_nm2": 14.4, "mean_A": 2.83}}, "Ti-Ru": {"shortest_A": 2.32, "within_3.48_A": {"per_nm2": 26.1, "mean_A": 2.9}}}, "atoms_at_the_interface": {"lower TiN": {"Ti": {"atoms": 10, "mean_bader_charge_e": 1.43, "mean_hirshfeld_moment_muB": 0.06}}, "upper RuAl": {"Ru": {"atoms": 6, "mean_bader_charge_e": -2.14, "mean_hirshfeld_moment_muB": 0.0}, "Al": {"atoms": 6, "mean_bader_charge_e": 1.68, "mean_hirshfeld_moment_muB": 0.0}}}}, "the leads' deeper relaxed planes": {"lower TiN": {"N": {"atoms": 20, "mean_bader_charge_e": -1.84, "mean_hirshfeld_moment_muB": 0.01}, "Ti": {"atoms": 20, "mean_bader_charge_e": 1.82, "mean_hirshfeld_moment_muB": 0.06}}, "upper RuAl": {"Ru": {"atoms": 12, "mean_bader_charge_e": -2.24, "mean_hirshfeld_moment_muB": 0.0}, "Al": {"atoms": 12, "mean_bader_charge_e": 2.08, "mean_hirshfeld_moment_muB": 0.0}}}, "net_bader_charge_e_per_nm2": {"lower TiN": 6.3, "upper RuAl": -6.3}}, "notes": ["r²SCAN found moments of up to 1.0 μB in the stack, 1.0 μB in the lower half and 0.4 μB in the upper half, counting the slab's far faces.", "PBEsol found moments of up to 0.7 μB in the stack and 0.8 μB in the lower half, counting the slab's far faces.", "RPBE found moments of up to 0.8 μB in the stack and 0.9 μB in the lower half, counting the slab's far faces."], "structure": {"about": "The relaxed slab. Its first 40 atoms and its next 24 are perfect crystal, which the lower and the upper lead continue.", "cell_A": [[5.175, 0.0, 0.0], [0.0, 14.7884, 0.0], [0.0, 0.0, 34.0]], "atoms_A": [["N", 2.577, 4.437, 10.181], ["N", 5.164, 5.915, 10.181], ["N", 2.577, 7.394, 10.181], ["N", 5.164, 8.873, 10.181], ["N", 2.577, 10.352, 10.181], ["N", 5.164, 11.831, 10.181], ["N", 2.577, 13.31, 10.181], ["N", 5.164, 0.0, 10.181], ["N", 2.577, 1.479, 10.181], ["N", 5.164, 2.958, 10.181], ["Ti", 1.712, 5.915, 8.954], ["Ti", 4.3, 7.394, 8.954], ["Ti", 1.712, 8.873, 8.954], ["Ti", 4.3, 10.352, 8.954], ["Ti", 1.712, 11.831, 8.954], ["Ti", 4.3, 13.31, 8.954], ["Ti", 1.712, 0.0, 8.954], ["Ti", 4.3, 1.479, 8.954], ["Ti", 1.712, 2.958, 8.954], ["Ti", 4.3, 4.437, 8.954], ["N", 3.435, 5.915, 7.727], ["N", 0.848, 7.394, 7.727], ["N", 3.435, 8.873, 7.727], ["N", 0.848, 10.352, 7.727], ["N", 3.435, 11.831, 7.727], ["N", 0.848, 13.31, 7.727], ["N", 3.435, 0.0, 7.727], ["N", 0.848, 1.479, 7.727], ["N", 3.435, 2.958, 7.727], ["N", 0.848, 4.437, 7.727], ["Ti", 2.571, 7.394, 6.5], ["Ti", 5.159, 8.873, 6.5], ["Ti", 2.571, 10.352, 6.5], ["Ti", 5.159, 11.831, 6.5], ["Ti", 2.571, 13.31, 6.5], ["Ti", 5.159, 0.0, 6.5], ["Ti", 2.571, 1.479, 6.5], ["Ti", 5.159, 2.958, 6.5], ["Ti", 2.571, 4.437, 6.5], ["Ti", 5.159, 5.915, 6.5], ["Ru", 0.532, 10.324, 24.907], ["Ru", 2.257, 12.788, 24.907], ["Ru", 3.982, 0.465, 24.907], ["Ru", 0.532, 2.929, 24.907], ["Ru", 2.257, 5.394, 24.907], ["Ru", 3.982, 7.859, 24.907], ["Al", 4.845, 12.788, 24.907], ["Al", 1.395, 0.465, 24.907], ["Al", 3.12, 2.929, 24.907], ["Al", 4.845, 5.394, 24.907], ["Al", 1.395, 7.859, 24.907], ["Al", 3.12, 10.324, 24.907], ["Ru", 3.982, 11.556, 27.006], ["Ru", 0.532, 14.021, 27.006], ["Ru", 2.257, 1.697, 27.006], ["Ru", 3.982, 4.162, 27.006], ["Ru", 0.532, 6.627, 27.006], ["Ru", 2.257, 9.091, 27.006], ["Al", 3.12, 14.021, 27.006], ["Al", 4.845, 1.697, 27.006], ["Al", 1.395, 4.162, 27.006], ["Al", 3.12, 6.627, 27.006], ["Al", 4.845, 9.091, 27.006], ["Al", 1.395, 11.556, 27.006], ["Ti", 4.271, 1.453, 16.253], ["Ti", 1.782, 2.932, 16.281], ["Ti", 4.36, 4.497, 16.282], ["Ti", 1.732, 5.908, 16.269], ["Ti", 4.317, 7.443, 16.268], ["Ti", 1.669, 8.827, 16.289], ["Ti", 4.248, 10.351, 16.286], ["Ti", 1.748, 11.865, 16.257], ["Ti", 4.36, 13.282, 16.301], ["Ti", 1.712, 0.041, 16.329], ["N", 0.851, 1.482, 15.128], ["N", 3.473, 2.973, 15.131], ["N", 0.886, 4.438, 15.105], ["N", 3.466, 5.933, 15.109], ["N", 0.846, 7.372, 15.078], ["N", 3.403, 8.876, 15.086], ["N", 0.843, 10.363, 15.152], ["N", 3.441, 11.823, 15.09], ["N", 0.864, 13.309, 15.101], ["N", 3.453, 14.774, 15.129], ["Ti", 0.004, 2.964, 13.881], ["Ti", 2.6, 4.435, 13.894], ["Ti", -0.005, 5.914, 13.895], ["Ti", 2.584, 7.393, 13.868], ["Ti", 5.165, 8.884, 13.866], ["Ti", 2.559, 10.343, 13.893], ["Ti", 5.153, 11.821, 13.889], ["Ti", 2.589, 13.323, 13.89], ["Ti", 0.0, -0.012, 13.899], ["Ti", 2.579, 1.47, 13.9], ["N", 1.726, 2.956, 12.648], ["N", 4.311, 4.435, 12.637], ["N", 1.723, 5.91, 12.637], ["N", 4.303, 7.394, 12.642], ["N", 1.709, 8.873, 12.642], ["N", 4.294, 10.352, 12.644], ["N", 1.714, 11.833, 12.648], ["N", 4.307, 13.309, 12.645], ["N", 1.72, 0.002, 12.644], ["N", 4.31, 1.477, 12.652], ["Ti", 0.859, 4.435, 11.421], ["Ti", 3.451, 5.907, 11.417], ["Ti", 0.843, 7.398, 11.422], ["Ti", 3.428, 8.881, 11.425], ["Ti", 0.851, 10.35, 11.414], ["Ti", 3.445, 11.831, 11.422], ["Ti", 0.85, 13.313, 11.425], ["Ti", 3.444, 0.002, 11.424], ["Ti", 0.86, 1.477, 11.423], ["Ti", 3.437, 2.956, 11.422], ["Ru", 0.494, 6.595, 18.38], ["Ru", 2.428, 9.21, 18.479], ["Ru", 4.051, 11.593, 18.425], ["Ru", 0.481, 14.034, 18.445], ["Ru", 2.264, 1.658, 18.412], ["Ru", 3.842, 4.064, 18.505], ["Al", 4.987, 9.072, 18.643], ["Al", 1.421, 11.577, 18.842], ["Al", 3.07, 13.994, 18.672], ["Al", 4.88, 1.704, 18.816], ["Al", 1.285, 4.174, 18.701], ["Al", 3.087, 6.631, 18.679], ["Ru", 3.993, 7.867, 20.687], ["Ru", 0.547, 10.298, 20.723], ["Ru", 2.273, 12.82, 20.76], ["Ru", 3.967, 0.436, 20.733], ["Ru", 0.525, 2.947, 20.742], ["Ru", 2.242, 5.398, 20.697], ["Al", 3.15, 10.357, 20.728], ["Al", 4.863, 12.777, 20.705], ["Al", 1.378, 0.475, 20.694], ["Al", 3.096, 2.897, 20.734], ["Al", 4.824, 5.406, 20.674], ["Al", 1.409, 7.852, 20.661], ["Ru", 2.264, 9.084, 22.803], ["Ru", 3.991, 11.557, 22.817], ["Ru", 0.536, 14.02, 22.812], ["Ru", 2.245, 1.697, 22.817], ["Ru", 3.978, 4.168, 22.805], ["Ru", 0.531, 6.629, 22.794], ["Al", 1.399, 11.547, 22.83], ["Al", 3.126, 14.028, 22.853], ["Al", 4.833, 1.694, 22.829], ["Al", 1.394, 4.176, 22.832], ["Al", 3.12, 6.63, 22.809], ["Al", 4.848, 9.083, 22.826]]}, "run_times": ["r²SCAN relaxation of a bulk crystal, in our DFT code (2 atoms): 5 s on 8 vCPUs (AMD EPYC).", "r²SCAN relaxation of a bulk crystal, in our DFT code (2 atoms): 8 s on 16 vCPUs (AMD EPYC).", "r²SCAN relaxation of the bulk crystals on their common plane lattice, in our DFT code (2 atoms): 66 s on 16 vCPUs (Intel Xeon).", "search for the stack's forms with the learned potentials PET-MAD-XS and PET-MAD, 2 runs (150 atoms): 663 to 1,116 s each on 16 vCPUs (AMD EPYC).", "r²SCAN relaxation of the stack, in our DFT code, 3 runs (150 atoms): 224 to 487 s each on 32 vCPUs (AMD EPYC 9755, Intel Xeon).", "r²SCAN single point, in our DFT code (150 atoms): 8,158 s on 32 vCPUs (Intel Xeon).", "r²SCAN relaxation of the stack, in our DFT code (150 atoms): 44 s on one H100.", "r²SCAN single point, in our DFT code, 2 runs (90 to 150 atoms): 122 to 134 s each on one H100.", "r²SCAN relaxation of one of the parted halves, in our DFT code, 2 runs (60 to 90 atoms): 75 to 153 s each on 16 vCPUs (AMD EPYC, Intel Xeon).", "r²SCAN single point, in our DFT code, 2 runs (60 to 90 atoms): 1,854 to 6,021 s each on 16 vCPUs (AMD EPYC, Intel Xeon).", "r²SCAN relaxation of one of the parted halves, in our DFT code (90 atoms): 21 s on one H100.", "PBEsol relaxation of a bulk crystal, in our DFT code, 2 runs (2 atoms): 7 to 12 s each on 16 vCPUs (AMD EPYC).", "PBEsol single point, in our DFT code, 2 runs (90 to 150 atoms): 30 to 36 s each on one H100.", "RPBE relaxation of a bulk crystal, in our DFT code, 2 runs (2 atoms): 6 to 10 s each on 16 vCPUs (AMD EPYC, Intel Xeon 6975P-C).", "RPBE single point, in our DFT code, 2 runs (90 to 150 atoms): 26 to 38 s each on one H100.", "PBEsol single point, in our DFT code (60 atoms): 275 s on 16 vCPUs (Intel Xeon).", "RPBE single point, in our DFT code (60 atoms): 265 s on 16 vCPUs (Intel Xeon).", "r²SCAN transmission in our DFT code (290 atoms): 143 s on one H100.", "PBEsol transmission in our DFT code (290 atoms): 122 s on one H100.", "LAK transmission in our DFT code (290 atoms): 148 s on one H100."]}